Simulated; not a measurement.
{"material": "amorphous SiO₂/largely crystalline HfO₂ with an oxide layer of 50% Gd and 50% Y", "family": "dipole layers between amorphous silica and largely crystalline hafnia", "design": {"dopant": "Y", "codopant": "Gd", "share": 50}, "added_cations_1e14_per_cm2": {"Gd": 3.63, "Y": 3.63}, "method": "Learned potentials made this structure. NEP89 quenched the two films, and PET-MAD relaxed them, and then, with every mass set to 25 u, melted the middle of the stack at 5000 K, held it at 3200 K for 4.5 ps, cooled it to 1400 K in 9 ps and then to 100 K, and relaxed it. r²SCAN in VASP at 420 eV (PAW, Γ point, dipole correction) then relaxed it for up to 12 steps, towards 0.12 eV/Å. Atoms tagged 0 stayed where the potentials put them, and those tagged 2 moved as one body. A threshold shift is the vacuum step of a blank, which is the same stack with a layer of HfO₂, less this stack's. The learned potential is poor for open 4f shells, so it melted Y in place of Gd, and only the DFT relaxation tells the two apart. There Gd is trivalent, with its 4f electrons held in the core, so their levels are left out of the gap. Our DFT code has no PAW file of Eu, Gd or Yb with 4f in the core, so VASP calculated these cells. The undoped ones are our DFT code's.", "check_against_measurements": "This method missed its check: for six elements, differences between mean shifts were 0.32 V off, where 0.25 was allowed and predicting no change gives 0.44. That supports a large change's direction, and not its size. The other quantities are unchecked. Measured with Gd alone, in other stacks: about −0.35 V from a cap of unknown dose, though +0.11 V without the gate's silicon overlayer (Caraveo-Frescas et al., Applied Physics Letters, 2012). Measured with Y alone, in other stacks: −0.14 V for 0.1 nm of its oxide, and −0.22 V for 0.7 nm (Zheng et al., IEEE Transactions on Electron Devices, 2022).", "limits": "There is no silicon channel, gate metal or fixed charge, and the layer was put at the interface by hand. The potentials have no explicit long-range electrostatics. PET-MAD's energies favour large dipoles more than r²SCAN's do, so it probably exaggerates differences between layers. The slab's free faces can set its gap. The melt's height is fixed by an assumed volume for each oxide, which the added thickness mostly repeats.", "note": "This is one small glass. Its step scatters from glass to glass by 0.6 to 1.2 V, depending on the layer, so only the mean of many is a prediction. A state's shares are of its weight inside VASP's PAW spheres, and another division would give other shares.", "zero_of_the_shifts": "The blank only adds HfO₂ to HfO₂, which should shift nothing, yet its vacuum step lies 0.26 ± 0.05 V from that of the stack with no layer, for an unknown cause. So the zero of these shifts is unsure by about that much, and those from the blank were mostly more negative than the measured ones.", "threshold_shift_of_all_cells_V": {"mean": -0.5, "standard_error": 0.072, "cells": 128, "mean_from_the_stack_with_no_layer": -0.236}, "r2SCAN": {"vacuum_step_hafnia_less_silica_eV": -0.432, "slab_gap_eV": 3.769, "highest_filled_state_shares": {"Si": 0.0, "O": 0.9, "Hf": 0.09, "Gd": 0.0, "Y": 0.01}, "lowest_empty_state_shares": {"Si": 0.37, "O": 0.56, "Hf": 0.0, "Gd": 0.05, "Y": 0.02}, "threshold_shift_V": -1.5, "largest_force_left_eV_per_angstrom": 0.161, "dopants": {"Gd": {"effective_coordination_number": 4.85, "oxygen_bond_angstrom": 2.258, "share_of_its_oxygens_on_Si": 0.5, "share_of_its_oxygens_on_Hf": 0.5}, "Y": {"effective_coordination_number": 5.27, "oxygen_bond_angstrom": 2.251, "share_of_its_oxygens_on_Si": 0.33, "share_of_its_oxygens_on_Hf": 0.72}}, "Si_O_Si_bridges": 40, "oxygens_on_one_Si": 15, "O_O_bonds": 0}, "structure_from_the_learned_potentials": {"cell_angstrom": [10.5, 10.5, 29.0], "elements": "Si O O O O Si Si O O O Si O Si O O Si Si O Si Si O O O O O O O Si O O Si O O O O O O O Si O Si Si O O Si O Si O O O O Si O O O O Si O O O Si O O Si O O Si O O Si Si Si O Hf Hf O O O O O O O O Hf O Hf O O O O O Hf O Hf O Hf O O O O O Hf Hf O O Hf Hf O O O O O Hf Hf O O O O Hf Hf O O O O Hf Hf O O O O Hf Hf O O Hf Hf O Hf Hf O O O Hf O O O Gd Y O Gd Gd Y O O O O O Y Y Gd O O O O", "tags": "00000101101101110010101010110010110000110110010101101101111000011010010022122212111111222121212112212111221211122211112212211211122222211221221111111111111111111111", "positions_angstrom": [[2.89, 8.423, 5.697], [7.888, 6.806, 6.045], [8.286, 2.009, 7.023], [9.665, 8.575, 5.549], [4.387, 8.602, 5.121], [10.31, 2.154, 12.957], [6.776, 9.222, 8.578], [3.143, 1.969, 10.401], [9.723, 6.402, 12.738], [8.072, 8.752, 7.714], [5.0, 1.867, 15.307], [7.311, 5.259, 10.442], [1.938, 3.24, 6.764], [7.04, 0.318, 9.063], [7.438, 5.706, 14.514], [8.006, 4.594, 9.216], [1.843, 8.073, 8.238], [3.144, 2.26, 6.284], [9.905, 8.058, 12.661], [1.388, 6.0, 6.239], [5.865, 1.96, 10.712], [4.971, 0.527, 5.532], [2.971, 9.698, 11.876], [1.742, 9.541, 5.34], [1.01, 5.593, 14.57], [8.966, 5.626, 8.233], [10.257, 8.723, 14.056], [0.302, 5.254, 13.154], [0.643, 9.047, 7.697], [0.4, 2.81, 6.46], [10.11, 2.274, 9.915], [2.182, 4.626, 6.001], [6.287, 7.457, 12.561], [9.396, 1.24, 13.904], [7.006, 9.18, 5.287], [5.868, 2.868, 5.976], [1.496, 6.551, 7.77], [10.315, 5.756, 5.941], [2.243, 8.394, 11.326], [6.61, 8.396, 9.961], [8.16, 8.385, 6.12], [1.978, 1.865, 14.908], [1.379, 1.872, 13.353], [10.125, 0.452, 6.069], [8.85, 5.644, 6.61], [0.854, 3.136, 10.446], [0.329, 9.528, 6.159], [2.257, 8.356, 9.714], [4.987, 1.571, 8.035], [9.7, 1.644, 11.423], [3.225, 4.618, 10.403], [9.874, 1.693, 7.041], [0.668, 8.281, 11.668], [6.184, 10.04, 12.002], [2.157, 7.042, 5.261], [8.512, 8.666, 11.943], [6.892, 8.643, 11.589], [8.893, 3.269, 9.512], [3.123, 7.077, 11.723], [5.635, 9.435, 7.451], [4.702, 1.822, 6.443], [6.578, 3.609, 8.337], [3.113, 8.473, 7.314], [3.043, 5.466, 11.792], [5.139, 3.471, 15.517], [1.97, 3.516, 8.349], [2.396, 3.284, 9.902], [10.328, 1.296, 8.526], [8.047, 4.34, 6.146], [6.076, 1.611, 9.207], [7.188, 3.207, 6.868], [5.518, 9.542, 5.838], [3.404, 2.019, 22.051], [10.403, 0.548, 23.444], [6.487, 7.526, 14.598], [6.899, 2.018, 22.055], [5.149, 4.506, 23.821], [5.154, 6.947, 23.872], [5.196, 8.525, 20.256], [5.155, 9.755, 23.817], [5.079, 1.164, 16.787], [6.848, 3.113, 13.01], [8.647, 9.059, 20.125], [3.385, 9.575, 19.786], [3.584, 1.588, 14.475], [1.566, 7.26, 18.232], [10.4, 4.546, 21.864], [10.398, 7.27, 22.058], [10.409, 9.797, 21.86], [10.409, 3.463, 18.094], [1.656, 9.752, 23.815], [6.802, 4.659, 16.179], [3.401, 4.547, 21.865], [3.366, 4.581, 19.773], [10.402, 2.021, 22.058], [6.962, 4.948, 19.606], [4.811, 0.474, 19.639], [3.402, 7.267, 22.061], [8.65, 4.506, 23.819], [8.63, 5.931, 19.957], [6.906, 7.266, 22.052], [10.286, 4.849, 19.682], [6.596, 10.128, 16.278], [4.964, 5.775, 19.378], [1.656, 1.694, 23.867], [3.404, 0.548, 23.442], [5.269, 2.13, 18.697], [8.648, 6.95, 23.879], [1.752, 5.838, 19.698], [10.461, 6.041, 17.869], [8.596, 3.401, 19.974], [3.408, 9.792, 21.86], [6.902, 5.8, 23.448], [8.65, 3.136, 22.346], [5.203, 3.38, 20.28], [6.093, 0.953, 14.531], [10.012, 0.995, 18.722], [0.281, 8.882, 17.78], [6.901, 0.55, 23.446], [8.651, 8.386, 22.343], [6.701, 3.458, 18.044], [1.649, 4.502, 23.82], [8.656, 9.759, 23.811], [6.965, 5.936, 17.677], [8.583, 2.278, 18.048], [1.651, 8.383, 22.343], [6.51, 9.024, 17.937], [1.562, 8.43, 20.176], [3.523, 3.152, 18.289], [5.15, 1.699, 23.874], [5.151, 3.138, 22.346], [5.155, 8.384, 22.345], [1.646, 6.945, 23.873], [6.902, 9.796, 21.863], [10.397, 5.798, 23.449], [6.78, 9.793, 19.758], [1.62, 3.335, 20.211], [1.652, 3.136, 22.344], [3.399, 5.798, 23.451], [3.268, 8.498, 18.135], [8.65, 1.699, 23.873], [6.903, 4.544, 21.864], [0.004, 9.785, 19.591], [8.3, 0.724, 16.626], [7.816, 8.898, 15.202], [2.78, 6.136, 17.036], [4.108, 0.911, 11.955], [5.016, 7.258, 17.631], [7.144, 1.132, 19.026], [7.494, 1.22, 12.736], [9.955, 9.98, 15.742], [3.316, 5.079, 15.224], [1.289, 0.839, 15.93], [1.507, 5.11, 12.119], [10.057, 3.772, 13.183], [5.238, 6.13, 15.644], [8.537, 3.618, 16.296], [6.467, 5.009, 12.455], [10.435, 4.653, 16.257], [1.552, 2.047, 18.311], [5.262, 8.706, 15.625], [1.908, 3.304, 15.675], [4.12, 5.018, 12.927], [1.891, 0.376, 19.54]]}, "structure_after_r2SCAN": {"cell_angstrom": [10.5, 10.5, 29.0], "elements": "Si O O O O Si Si O O O Si O Si O O Si Si O Si Si O O O O O O O Si O O Si O O O O O O O Si O Si Si O O Si O Si O O O O Si O O O O Si O O O Si O O Si O O Si O O Si Si Si O Hf Hf O O O O O O O O Hf O Hf O O O O O Hf O Hf O Hf O O O O O Hf Hf O O Hf Hf O O O O O Hf Hf O O O O Hf Hf O O O O Hf Hf O O O O Hf Hf O O Hf Hf O Hf Hf O O O Hf O O O Gd Y O Gd Gd Y O O O O O Y Y Gd O O O O", "tags": "00000101101101110010101010110010110000110110010101101101111000011010010022122212111111222121212112212111221211122211112212211211122222211221221111111111111111111111", "positions_angstrom": [[2.89, 8.423, 5.697], [7.888, 6.806, 6.045], [8.286, 2.009, 7.023], [9.665, 8.575, 5.549], [4.387, 8.602, 5.121], [9.831, 2.068, 12.81], [6.776, 9.222, 8.578], [3.226, 1.9, 10.364], [9.321, 6.279, 12.619], [8.072, 8.752, 7.714], [4.345, 1.639, 15.021], [7.272, 5.188, 10.439], [1.938, 3.24, 6.764], [6.99, 0.298, 9.129], [6.748, 5.504, 14.27], [8.0, 4.605, 9.197], [1.843, 8.073, 8.238], [3.144, 2.26, 6.284], [9.473, 7.929, 12.499], [1.388, 6.0, 6.239], [5.989, 2.165, 10.682], [4.971, 0.527, 5.532], [2.373, 9.588, 12.022], [1.742, 9.541, 5.34], [0.568, 5.444, 14.503], [8.966, 5.626, 8.233], [9.82, 8.592, 13.888], [-0.094, 5.163, 13.047], [0.643, 9.047, 7.697], [0.4, 2.81, 6.46], [10.03, 2.231, 9.874], [2.182, 4.626, 6.001], [5.809, 7.232, 12.245], [8.891, 1.198, 13.753], [7.006, 9.18, 5.287], [5.868, 2.868, 5.976], [1.496, 6.551, 7.77], [10.315, 5.756, 5.941], [1.806, 8.283, 11.32], [6.428, 8.258, 9.8], [8.16, 8.385, 6.12], [1.345, 1.554, 14.677], [0.859, 1.674, 13.119], [10.125, 0.452, 6.069], [8.85, 5.644, 6.61], [0.856, 2.884, 10.466], [0.329, 9.528, 6.159], [2.158, 8.356, 9.74], [4.987, 1.571, 8.035], [9.352, 1.637, 11.263], [3.045, 4.557, 10.458], [9.874, 1.693, 7.041], [0.205, 8.113, 11.438], [5.742, 9.868, 11.754], [2.157, 7.042, 5.261], [8.091, 8.544, 11.831], [6.504, 8.467, 11.433], [8.969, 3.337, 9.384], [2.671, 6.985, 11.783], [5.635, 9.435, 7.451], [4.702, 1.822, 6.443], [6.578, 3.609, 8.337], [3.113, 8.473, 7.314], [2.66, 5.377, 11.818], [4.444, 3.224, 15.296], [1.97, 3.516, 8.349], [2.367, 3.16, 9.896], [10.328, 1.296, 8.526], [8.047, 4.34, 6.146], [6.075, 1.647, 9.21], [7.188, 3.207, 6.868], [5.518, 9.542, 5.838], [2.622, 1.556, 21.597], [9.621, 0.085, 22.99], [5.682, 7.254, 14.284], [6.117, 1.555, 21.601], [4.366, 4.043, 23.366], [4.372, 6.484, 23.417], [4.412, 8.09, 19.769], [4.373, 9.292, 23.363], [4.421, 0.828, 16.416], [6.422, 3.053, 13.2], [7.857, 8.641, 19.672], [2.595, 9.203, 19.352], [2.93, 1.355, 14.253], [0.848, 6.799, 18.018], [9.618, 4.083, 21.41], [9.616, 6.806, 21.604], [9.627, 9.334, 21.405], [9.625, 2.99, 17.68], [0.874, 9.289, 23.361], [6.121, 4.386, 15.837], [2.619, 4.084, 21.411], [2.608, 4.23, 19.263], [9.619, 1.558, 21.603], [6.276, 4.472, 19.272], [4.041, 0.041, 19.173], [2.62, 6.804, 21.607], [7.867, 4.043, 23.365], [7.954, 5.446, 19.572], [6.124, 6.802, 21.598], [9.585, 4.366, 19.294], [5.82, 9.778, 15.868], [4.333, 5.331, 19.248], [0.874, 1.231, 23.413], [2.622, 0.085, 22.988], [4.549, 1.738, 18.323], [7.866, 6.487, 23.424], [0.924, 5.441, 19.512], [9.87, 5.541, 17.468], [7.858, 2.905, 19.591], [2.626, 9.329, 21.406], [6.12, 5.336, 22.994], [7.868, 2.673, 21.892], [4.402, 2.927, 19.867], [5.322, 0.78, 14.057], [9.231, 0.431, 18.055], [-0.47, 8.36, 17.466], [6.119, 0.087, 22.992], [7.869, 7.923, 21.889], [5.976, 3.055, 17.672], [0.867, 4.039, 23.365], [7.874, 9.296, 23.357], [6.266, 5.534, 17.432], [7.813, 1.882, 17.613], [0.869, 7.92, 21.889], [5.74, 8.649, 17.487], [0.795, 8.012, 19.76], [2.822, 2.722, 17.856], [4.367, 1.236, 23.42], [4.369, 2.675, 21.892], [4.373, 7.921, 21.89], [0.863, 6.481, 23.419], [6.12, 9.332, 21.408], [9.615, 5.335, 22.995], [6.008, 9.397, 19.328], [0.869, 2.931, 19.741], [0.87, 2.673, 21.89], [2.617, 5.334, 22.997], [2.485, 8.063, 17.73], [7.868, 1.236, 23.419], [6.121, 4.08, 21.41], [-0.781, 9.365, 19.182], [7.458, 0.471, 16.112], [7.089, 8.501, 14.918], [2.335, 5.44, 17.309], [3.764, 0.591, 12.046], [4.368, 6.82, 17.646], [6.411, 0.701, 18.609], [7.02, 1.172, 12.599], [9.274, 9.662, 15.655], [2.705, 4.767, 15.207], [0.694, 0.474, 15.661], [1.108, 4.978, 12.017], [9.636, 3.69, 13.129], [4.529, 5.97, 15.516], [7.778, 3.285, 15.954], [6.008, 4.74, 12.194], [9.706, 4.194, 15.843], [0.839, 1.627, 17.863], [4.475, 8.66, 14.927], [1.19, 2.977, 15.463], [3.681, 4.915, 12.983], [1.06, -0.045, 19.18]]}, "run_times": ["melt and quench of 2 cells with the learned potential PET-MAD, 64 runs (164 atoms): 1,919 to 4,267 s each on 4 vCPUs (AMD EPYC, Intel Xeon).", "r²SCAN relaxation in VASP, 128 runs (164 atoms): 941 to 3,904 s each on 16 vCPUs (AMD EPYC, Intel Xeon).", "HSE06 single point in VASP, 4 runs (164 atoms): 1,253 to 2,311 s each on 16 vCPUs (AMD EPYC, Intel Xeon)."]}